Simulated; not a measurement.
{"formula": "Hf2MnGe2", "space_group": "C2/m", "property": "relaxed structure and formation energy", "method": {"name": "r²SCAN", "program": "dft", "known_error": "On magnetic metals in our tests, it missed measured formation enthalpies by 0.08 eV per atom and volumes by 2% on average. Its competing phases and elements may have used any of our builds. Put on one zero, their energies agreed within 0.13 meV per atom in nine of ten, but about one magnetic run in fifty ended in another state."}, "notes": ["A learned potential took the relaxation's first steps, and DFT finished it. No distortion of lower symmetry was looked for, except any that an order of spins or orbitals brings, so the crystal may be unstable against one.", "The values with spin–orbit coupling rest on a further run, with no atom moved and the spins started along c. All the others leave it out.", "The hull is built from a list of measured and predicted phases of these elements, in the same method. Most of those were relaxed by a learned potential and then loosely by DFT, which in a few left the potential's cell as it was.", "In our tests the cohesive energies of 22 transition metals missed by 0.4 eV per atom on average, and a compound carries its elements' errors in proportion.", "The states at the Fermi level are averaged over about 0.1 eV.", "A label such as Hf1 counts that element's sites, in the structure's order.", "The formation energy is relative to hcp Hf, antiferromagnetic δ-Mn (lower in r²SCAN than its usual form) and diamond Ge.", "Our list of phases has no other structure of this formula, so none was compared.", "A non-collinear magnetic order, of which none was calculated, may be lower.", "r²SCAN can give a metal moments that are too large, or that the real one lacks, and can choose the wrong order."], "structure": {"cell": {"a": 10.485, "b": 3.83, "c": 9.712, "beta": 118.16}, "sites": [["Hf", "4i", -0.0131, 0, 0.3203], ["Hf", "4i", 0.1939, 0, 0.1078], ["Mn", "4i", 0.2893, 0, 0.6382], ["Ge", "4i", 0.3643, 0, 0.4329], ["Ge", "4i", 0.4737, 0, 0.1156]], "relaxed_in": "r²SCAN", "before_relaxation": {"source": "a calculated one from the Alexandria database", "space_group": "C2/m", "cell": {"a": 10.043, "b": 3.954, "c": 9.661, "beta": 118.26}, "sites": [["Hf", "4i", 0.003, 0, 0.3284], ["Hf", "4i", 0.1866, 0, 0.1042], ["Mn", "4i", 0.2824, 0, 0.6308], ["Ge", "4i", 0.3543, 0, 0.4254], ["Ge", "4i", 0.4795, 0, 0.1236]]}}, "values": {"formation_energy_eV_per_atom": -0.586, "energy_above_hull_meV_per_atom": 69, "cohesive_energy_eV_per_atom": 5.33, "band_gap_eV": 0.0, "states_at_fermi_level_per_eV_per_atom": 0.33, "unenhanced_sommerfeld_coefficient_mJ_per_K2_per_mol_of_atoms": 0.78, "density_g_per_cm3": 10.76, "volume_Å3_per_atom": 17.19, "magnetic_order": "antiferromagnetic", "kind_of_order_is_decided_in_this_method": true, "net_moment_μB_per_formula_unit": 0.0, "formation_energy_with_spin_orbit_eV_per_atom": -0.587, "band_gap_with_spin_orbit_eV": 0.0, "states_at_fermi_level_with_spin_orbit_per_eV_per_atom": 0.34, "dimensions_of_bonding": 3, "is_polar": false, "nearest_neighbours_Å": {"Mn–Ge": 2.39, "Hf–Ge": 2.72}, "neighbours": {"Hf1": "6 Ge (2 at 2.72, 2 at 2.80 and 2 at 2.88 Å), 4 Mn (2 at 2.91, 1 at 3.11 and 1 at 3.22 Å) and 5 Hf (3 at 3.37, 1 at 3.63 and 1 at 3.67 Å) [1 more Ge at 3.57 Å]", "Hf2": "6 Ge (3 at 2.80, 1 at 2.90 and 2 at 3.03 Å), 2 Mn at 3.06 Å and 7 Hf at 3.37 to 3.67 Å", "Mn": "4 Ge (2 at 2.39, 1 at 2.46 and 1 at 2.51 Å), 6 Hf at 2.91 to 3.22 Å and 2 Mn at 3.08 Å", "Ge1": "3 Mn (2 at 2.39 and 1 at 2.46 Å), 1 Ge at 2.51 Å and 5 Hf (3 at 2.80 and 2 at 2.88 Å)", "Ge2": "1 Mn at 2.51 Å, 1 Ge at 2.55 Å and 7 Hf at 2.72 to 3.03 Å"}, "lowest_mixture_of_other_formulas": [{"formula": "HfMnGe", "space_group": "P-62m", "share_of_atoms": 0.6, "formation_energy_eV_per_atom": -0.632, "structure_is_from": "the Materials Project"}, {"formula": "Hf5Ge4", "space_group": "Pnma", "share_of_atoms": 0.3, "formation_energy_eV_per_atom": -0.763, "structure_is_from": "the Materials Project"}, {"formula": "HfGe2", "space_group": "Cmcm", "share_of_atoms": 0.1, "formation_energy_eV_per_atom": -0.479, "structure_is_from": "the Materials Project"}], "energy_above_that_mixture_meV_per_atom": 69}, "run_times": {"relaxation_and_ground_state": ["The learned potential PET-OMat, first guess at the structure, which DFT may not use (10 atoms): 20 s on 4 vCPUs (AMD EPYC).", "r²SCAN single point, 2 runs (10 atoms): 22 s (200 k-points, light settings) and 28 s (64 k-points, spin-polarised) on 4 vCPUs (Intel Xeon).", "r²SCAN single point, 18 runs (spin-polarised): from 8 s (10 atoms, 240 k-points, light settings) to 89 s (20 atoms, 270 k-points) on 16 vCPUs, summing to 9.5 min.", "r²SCAN relaxation, 4 runs: from 23 s (10 atoms, 240 k-points, spin-polarised, 7 steps) to 1.7 min (20 atoms, 120 k-points, spin-polarised, 6 steps) on 16 vCPUs, summing to 3.9 min.", "r²SCAN single point with band energies (20 atoms, 270 k-points, bands at 180 k-points, spin-polarised): 3.2 min on 16 vCPUs (Intel Xeon).", "r²SCAN single point with density of states (20 atoms, 60 k-points, 480-point k-mesh for the density of states, spin-polarised): 30 s on 16 vCPUs (AMD EPYC).", "r²SCAN+SOC single point with density of states (20 atoms, 60 k-points, 480-point k-mesh for the density of states): 6.4 min on 16 vCPUs (Intel Xeon).", "Together these used 6.3 vCPU-hours."]}}